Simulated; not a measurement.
{"formula": "NaLiHSiB3O8", "space_group": "P2_1/c", "property": "the elastic constants, and the bulk, shear and Young's moduli", "method": {"name": "small strains, starting from the crystal as relaxed in rev-vdW-DF2", "program": "VASP 6.6.1", "run_in": "rev-vdW-DF2", "as_run": ["VASP strained the relaxed crystal, in rev-vdW-DF2."], "in_general": "The cell is strained slightly along each independent direction, its atoms are relaxed, and the elastic constants are read from the stresses, in the ground state's own method and magnetic order. The moduli are Hill's means for a dense polycrystal at 0 K. They say how a perfect crystal gives at first, and nothing of when it yields or breaks. Our DFT code, VASP or ABINIT gives the forces and stresses, and our own scripts fit the constants to them. Outside our DFT code they also relax the atoms, and they correct VASP's stress for its cutoff."}, "notes": ["VASP strained the relaxed crystal, in rev-vdW-DF2."], "values": {"bulk_modulus_in_GPa": 58, "shear_modulus_in_GPa": 36, "Young's_modulus_in_GPa": 90}, "structure": {"cell": {"a": 6.755, "b": 13.877, "c": 7.683, "beta": 124.11}, "sites": [["Na", "4e", 0.0307, 0.0084, 0.2434], ["Li", "4e", 0.4569, 0.1976, 0.1306], ["H", "4e", 0.3068, 0.6148, 0.047], ["Si", "4e", 0.0451, 0.7475, 0.7073], ["B", "4e", 0.231, 0.151, 0.6847], ["B", "4e", 0.3202, 0.6497, 0.5824], ["B", "4e", 0.4624, 0.0053, 0.7124], ["O", "4e", 0.0245, 0.1526, 0.7069], ["O", "4e", 0.1244, 0.6575, 0.3588], ["O", "4e", 0.1866, 0.223, 0.5238], ["O", "4e", 0.2459, 0.0514, 0.6165], ["O", "4e", 0.2789, 0.7163, 0.7092], ["O", "4e", 0.319, 0.5462, 0.6457], ["O", "4e", 0.4512, 0.172, 0.8847], ["O", "4e", 0.4661, 0.5912, 0.1608]], "relaxed_in": "rev-vdW-DF2", "starting_structure": "a measured one from the Crystallography Open Database"}, "notes_on_the_results": {"notes": ["Elastic constants in GPa (atoms relaxed under strains of about 1%, x along a and y in the plane of a and b): C₁₁ = 122, C₁₂ = 29.8, C₁₃ = 14.1, C₂₂ = 106, C₂₃ = 42.4, C₃₃ = 128, C₄₄ = 34.1, C₅₅ = 41.4, C₆₆ = 29.9, C₁₅ = 5.0, C₂₅ = 3.1, C₃₅ = 16.6, C₄₆ = 12.8.", "A polycrystal, by Hill's mean: bulk modulus 57.9 GPa, shear modulus 36.4 GPa, Young's modulus 90.3 GPa, Poisson's ratio 0.24."]}, "run_times": {"this_calculation": ["The learned potential PET-OMat, finite-difference Hessian to precondition DFT's relaxation, 9 runs (60 atoms): 20 to 39 s each on 4 vCPUs (AMD EPYC), summing to 4.7 min.", "VASP, rev-vdW-DF2 relaxation in a fixed cell for the elastic constants, 9 runs (60 atoms, 40 k-points): from 14 min (4 steps) to 38 min (5 steps) on 32 vCPUs, summing to 3.9 h.", "Together these used 126 vCPU-hours."]}}